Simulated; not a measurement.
{"formula": "SrSe", "space_group": "Fm-3m", "property": "an insulator's onset of absorption, refractive index and limiting solar efficiency", "method": {"name": "an absorption spectrum, starting from the crystal as relaxed in r²SCAN+rVV10", "program": "dft", "settings": {"gap": "own", "wavelength": 589, "thickness": 500}, "run_in": "r²SCAN+rVV10", "by_quantity": ["optical gap: r²SCAN+rVV10 with independent particles and r²SCAN+rVV10's gap, where absorption reaches 1 per μm; by direct transitions alone, 0.59 eV above the indirect gap", "birefringence: r²SCAN+rVV10 with independent particles and r²SCAN+rVV10's gap, at 589 nm; in size", "birefringence: r²SCAN+rVV10 with independent particles and r²SCAN+rVV10's gap, at long wavelengths; in size", "electronic permittivity: r²SCAN+rVV10 with independent particles and r²SCAN+rVV10's gap", "refractive index: r²SCAN+rVV10 with independent particles and r²SCAN+rVV10's gap, at 589 nm", "refractive index: r²SCAN+rVV10 with independent particles and r²SCAN+rVV10's gap, at long wavelengths"], "in_general": "Direct transitions are summed as independent particles, usually on r²SCAN's bands, and all are moved by one shift, to the chosen method's least direct gap. Excitons, local fields, phonons and spin–orbit coupling are left out. Abbe numbers are typically a quarter too high, and absorption near the edge is often only half the measured. The DFT code gives the shifted dielectric function and the gap's transitions, from few k-points, since it interpolates by k·p theory. Our own scripts work out the absorption, indices, Kane energy and a film's limiting efficiency under NREL's ASTM G173 spectrum."}, "structure": {"cell": {"a": 6.242}, "sites": [["Sr", "4a", 0, 0, 0], ["Se", "4b", 0.5, 0.5, 0.5]], "relaxed_in": "r²SCAN+rVV10", "starting_structure": "a measured one from the Crystallography Open Database"}, "values": {"photon_energy_at_which_absorption_reaches_1_per_μm_in_eV": "3.18 (by direct transitions alone, 0.59 eV above the indirect gap)", "height_of_the_onset_of_absorption_above_the_band_gap_in_eV": 0.59, "Kane_energy_of_the_transition_across_the_least_direct_gap_in_eV": 4.36, "spread_of_the_onset_of_absorption_between_polarisations_in_eV": 0, "absorption_coefficient_at_589_nm_in_per_μm": 0, "limiting_solar_efficiency_of_a_film_500_nm_thick_in_%": 2.3, "refractive_index_at_589_nm": 2.38, "refractive_index_at_589_nm_if_that_lies_below_the_direct_gap": 2.38, "long-wave_refractive_index_by_independent_particles": 2.24, "electronic_permittivity_by_independent_particles": 5.0, "birefringence_at_589_nm": 0, "birefringence_at_589_nm_if_that_lies_below_the_direct_gap": 0, "long-wave_birefringence_by_independent_particles": 0, "Abbe_number": 10.8}, "notes_on_the_results": {"notes": ["Optical spectrum by independent particles, in the DFT code with r²SCAN+rVV10, without excitons, local fields, phonons or spin–orbit coupling. The least direct gap is the same as in r²SCAN+rVV10, 3.18 eV. The band gap in r²SCAN+rVV10 is 2.59 eV, and without phonons nothing is absorbed between the two.", "The transition across r²SCAN+rVV10's least direct gap, at X, is allowed: its Kane energy 2|p|²/m is 4.36 eV, as a mean over polarisations. That is summed over the 2 transitions within about 0.03 eV of the lowest.", "Averaged over polarisations, absorption reaches 1 per μm (10⁴ cm⁻¹) at 3.18 eV, which is 0.59 eV above the band gap of 2.59 eV, and 10 per μm at 3.35 eV. At 589 nm (2.10 eV) there is none.", "Up to 10 eV, the mean ε₂ has peaks of 7.5 at 6.2 eV and 7.0 at 7.1 eV.", "With the ions held, the mean permittivity is 5.00 in the static limit, for a long-wave index of 2.24. At 589 nm the refractive index is 2.38. The index rises by 0.1282 from 656 to 486 nm, for an Abbe number of 10.8.", "Sunlight (AM1.5G) offers 5.1 mA/cm² above the band gap of 2.59 eV, of which a film 500 nm thick on a mirror, with no reflection at its front, absorbs 1.1 by direct transitions. With only the radiative loss of a perfect absorber with that gap, the film's efficiency would be 2.3%."]}, "run_times": {"this_calculation": ["r²SCAN+rVV10 single point with independent-particle optics, 2 runs (2 atoms, 7×7×7 k-mesh): 4 s (1 k-point for the optics, 11 empty bands) and 7 s (17 empty bands) on 4 vCPUs (Intel Xeon)."]}}